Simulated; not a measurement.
{"formula": "Y3Sc2Mg2", "space_group": "Cmmm", "property": "altermagnetism and spin splitting", "method": {"name": "r²SCAN", "program": "dft", "known_error": "Its classing of a given order agreed with a second analysis for all 137 antiferromagnets in our tests, so it is as sure as the calculated order and structure."}, "caution": "The crystal's structure or ground state is in some doubt; see the notes after the results.", "structure": {"cell": {"a": 5.085, "b": 22.625, "c": 3.419}, "sites": [["Y", "2a", 0, 0, 0], ["Y", "4i", 0, 0.1539, 0], ["Sc", "4j", 0, 0.2844, 0.5], ["Mg", "4j", 0, 0.4279, 0.5]], "relaxed_in": "r²SCAN", "starting_structure": "a calculated one from the Alexandria database"}, "values": {"is_altermagnet": false, "largest_spin_moment_within_a_sphere_μB": 0.27}, "ground_state": {"method": "r²SCAN", "program": "dft", "energy_above_hull_meV_per_atom": 80, "magnetic_order": "antiferromagnetic"}, "notes_on_the_results": {"notes": ["In the calculated order, spins are opposed in half of the Sc–Sc pairs at 2.98 Å and in none at 3.42 Å. The real crystal's pattern can be another.", "It isn't an altermagnet, since a translation takes one spin's atoms to the other's, which makes the two spins' bands the same at every k-point. None of the orders that were searched is one.", "The remaining notes are on the crystal's structure and ground state.", "Only some starts reach its moments, and DFT often gives such a metal moments that the real one lacks, so this one's may not be real."]}}